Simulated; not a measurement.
{"formula": "Cs3SrNp2O9", "space_group": "P3m1", "property": "Mössbauer parameters", "of": {"nucleus": "237Np"}, "method": {"name": "r²SCAN", "program": "dft", "known_error": "In our tests its isomer shifts missed 6 measured ones by 6 mm/s on average, of a range of 92."}, "notes": ["The parameters are for atoms at rest. They are calculated with harder PAW data than usual. Velocities are for the γ ray of 59.54 keV. They are calculated without the U, on the structure and in the magnetic order that r²SCAN+U gave. The coupling is eQVzz, for the ground level's tabulated quadrupole moment Q of +3886 mb (Stone, IAEA, INDC(NDS)-0833, 2021). A site's number counts its element's sites in the structure's order.", "The isomer shift is against NpAl₂, from the density at the nucleus by a straight line that is fitted to the measured shifts of 6 sites. So few sites, of which only one is in a metal, make the known error itself unsure. The one of Np(VI) was missed by 16 mm/s when it was left out of the fit. We haven't compared this nucleus's calculated couplings with measured ones.", "Spin–orbit coupling is left out, which can move the gradients at and beside Np. In our tests it moved some heavy elements' by next to nothing, and Bi's in Bi₂Se₃ by over half.", "The gradients are those of the magnetic state, whose order, uneven filling of the orbitals or slight distortion can give a site a gradient or an asymmetry that the structure's symmetry forbids.", "The remaining notes are on the crystal's structure and ground state.", "The ground state's moments on neptunium are the spins alone, without the orbital moments that spin–orbit coupling brings. The real moments on neptunium, and their order, may be quite different, or they may vanish.", "With spin–orbit coupling a gap in r²SCAN+U is usually too narrow, so it needn't be nearer the real one than the gap without.", "r²SCAN+U can choose the wrong magnetic order, or give one to a crystal that really has none.", "With a U, an order of the f orbitals can distort a crystal far more than it really does."], "caution": "The crystal's structure or ground state is in some doubt; see the notes after the results.", "structure": {"cell": {"a": 6.306, "c": 7.75}, "sites": [["Cs", "1a", 0, 0, 0], ["Cs", "1b", "1/3", "2/3", 0.3422], ["Cs", "1c", "2/3", "1/3", 0.657], ["Sr", "1a", 0, 0, 0.4963], ["Np", "1b", "1/3", "2/3", 0.8458], ["Np", "1c", "2/3", "1/3", 0.1565], ["O", "3d", 0.1872, 0.8128, 0.6978], ["O", "3d", 0.4944, 0.5056, 0.9963], ["O", "3d", 0.8142, 0.1858, 0.3031]], "relaxed_in": "r²SCAN+U (U = 1 eV on Np)", "starting_structure": "a calculated one from the Alexandria database"}, "values": {"sites": {"Np1": {"isomer_shift_mm_per_s": -79, "quadrupole_coupling_mm_per_s": null}, "Np2": {"isomer_shift_mm_per_s": -57, "quadrupole_coupling_mm_per_s": null}}, "mean_isomer_shift_mm_per_s": -68}, "ground_state": {"method": "r²SCAN+U", "program": "dft", "energy_above_hull_meV_per_atom": 83, "magnetic_order": "ferromagnetic", "kind_of_order_is_decided_in_this_method": false}, "notes_on_the_results": {"notes": ["At Np1 the calculation gives a quadrupole coupling eQVzz of +23.56 mm/s, from Vzz = +12.0 along c and η = 0, with Vzz in 10²¹ V/m².", "At Np2 the calculation gives a quadrupole coupling eQVzz of +40.28 mm/s, from Vzz = +20.6 along c and η = 0, with Vzz in 10²¹ V/m².", "No quadrupole coupling is given as a value, since the f shell may be partly filled, and this calculation can't be relied on for which of its orbitals are filled.", "No hyperfine field is given, since at Np it usually comes mostly from the 5f electrons' orbital moment, which needs spin–orbit coupling.", "The remaining notes are on the crystal's structure and ground state.", "The crystal's relaxation began in space group P-3m1 with 15 atoms in the primitive cell, and didn't keep that symmetry.", "The magnetic order is undecided, since the lowest states are too close to rank with confidence.", "The electrons with a U may settle in several states, and this is the lowest that a search found in this cell."]}, "run_times": {"this_property": ["r²SCAN single point, 2 runs (15 atoms, spin-polarised): 31 s (36 k-points) and 69 s (144 k-points) on 4 vCPUs (Intel Xeon).", "r²SCAN single point with electric field gradients (15 atoms, 144 k-points, spin-polarised, 800 eV cutoff): 4.0 min on 4 vCPUs (Intel Xeon).", "Together these used 23 vCPU-minutes."]}}